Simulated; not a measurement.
{"formula": "InCr3Se3", "space_group": "P6_3/m", "property": "band gap", "method": {"name": "HSE06, without phonons or spin–orbit coupling", "program": "dft", "known_error": "In our tests on 44 magnetic insulators of 3d metals, HSE06 missed the measured gap, mostly an edge of absorption, by 0.7 eV on average, and was usually too wide."}, "notes": ["Whether the gap is direct is judged in the zone of the magnetic cell, which is twice as large as the crystal's primitive cell and folds its bands.", "HSE06 can open a false gap in a magnetic chalcogenide, pnictide or intermetallic compound of V, Cr, Fe, Co or Ni that is really a metal, or make a real gap far too wide: in one of our tests three times the measured one.", "HSE06 with spin–orbit coupling isn't set up here for magnets.", "Spin–orbit coupling, which is left out, may change this gap.", "The remaining notes are on the crystal's structure and ground state.", "A non-collinear magnetic order, of which none was calculated, may be lower.", "r²SCAN can choose the wrong magnetic order, or give one to a crystal that really has none.", "r²SCAN puts the magnetic metals Cr, Fe and Co too low in energy beside many of their compounds, so this crystal's energy above the hull may be too high."], "caution": "The crystal's structure or ground state is in some doubt; see the notes after the results.", "structure": {"cell": {"a": 8.878, "c": 4.563}, "sites": [["In", "2c", "1/3", "2/3", 0.25], ["Cr", "6h", 0.0441, 0.2159, 0.25], ["Se", "6h", 0.3584, 0.2855, 0.25]], "relaxed_in": "r²SCAN", "starting_structure": "a guess, made by putting other elements into another crystal's structure, and relaxing or resizing it with learned potentials"}, "values": {"band_gap_eV": 1.35, "gap_type": "direct", "least_direct_gap_eV": 1.35, "band_gap_with_spin_orbit_eV": null}, "ground_state": {"method": "r²SCAN", "program": "dft", "energy_above_hull_meV_per_atom": 90, "band_gap_eV": 0.71, "magnetic_order": "antiferromagnetic"}, "notes_on_the_results": {"notes": ["The remaining notes are on the crystal's structure and ground state.", "The crystal's relaxation moved far from the starting structure.", "In its magnetic order, a distortion strains the crystal by up to 0.2%, which is averaged out in the structure that is given."]}, "run_times": {"this_property": ["HSE06 single point with band energies (28 atoms, 18 k-points, bands at 10 k-points, spin-polarised): 2.8 min on 32 vCPUs (Intel Xeon)."]}}